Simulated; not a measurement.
{"formula": "Zr2FeIr2CuAl2", "space_group": "P-4m2", "property": "relaxed structure and formation energy", "method": {"name": "r²SCAN", "program": "dft", "known_error": "On magnetic metals in our tests, it missed measured formation enthalpies by 0.08 eV per atom and volumes by 2% on average. Its competing phases and elements may have used any of our builds. Put on one zero, their energies agreed within 0.13 meV per atom in nine of ten, but about one magnetic run in fifty ended in another state."}, "notes": ["A learned potential took the relaxation's first steps, and DFT finished it. No distortion of lower symmetry was looked for, except any that an order of spins or orbitals brings, so the crystal may be unstable against one.", "The values with spin–orbit coupling rest on a further run, with no atom moved and the spins started along c. All the others leave it out.", "The hull is built from a list of measured and predicted phases of these elements, in the same method. Most of those were relaxed by a learned potential and then loosely by DFT, which in a few left the potential's cell as it was.", "In our tests the cohesive energies of 22 transition metals missed by 0.4 eV per atom on average, and a compound carries its elements' errors in proportion.", "The states at the Fermi level are averaged over about 0.1 eV.", "A label such as Ir1 counts that element's sites, in the structure's order.", "Our list of phases has no other structure of this formula, so none was compared.", "r²SCAN puts the magnetic metals Cr, Fe and Co too low in energy beside many of their compounds, so one that has been made can seem unstable, most of all where that element is among its competing phases. In our tests, the formation energies of CoSb, Co₂P, Zr₂Co, HfCo₂, FeGe, FeSi and Cr₃Si lay about 0.1 to 0.2 eV per atom above measured ones, but those of Pt's alloys with Cr or Fe (CrPt₃, FePt, FePt₃ and Fe₃Pt) lay about as far below.", "r²SCAN can give a metal moments that are too large, or that the real one lacks, and can choose the wrong order."], "structure": {"cell": {"a": 4.429, "c": 6.278}, "sites": [["Zr", "2g", 0, 0.5, 0.2483], ["Fe", "1a", 0, 0, 0], ["Ir", "1b", 0.5, 0.5, 0], ["Ir", "1d", 0, 0, 0.5], ["Cu", "1c", 0.5, 0.5, 0.5], ["Al", "2g", 0, 0.5, 0.7537]], "relaxed_in": "r²SCAN", "before_relaxation": {"source": "a calculated one from the Open Quantum Materials Database", "space_group": "P-4m2", "cell": {"a": 4.428, "c": 6.298}, "sites": [["Zr", "2g", 0, 0.5, 0.2461], ["Fe", "1a", 0, 0, 0], ["Ir", "1b", 0.5, 0.5, 0], ["Ir", "1d", 0, 0, 0.5], ["Cu", "1c", 0.5, 0.5, 0.5], ["Al", "2g", 0, 0.5, 0.7488]]}}, "values": {"formation_energy_eV_per_atom": -0.691, "energy_above_hull_meV_per_atom": 77, "cohesive_energy_eV_per_atom": 5.86, "band_gap_eV": 0.0, "states_at_fermi_level_per_eV_per_atom": 0.53, "unenhanced_sommerfeld_coefficient_mJ_per_K2_per_mol_of_atoms": 1.25, "density_g_per_cm3": 9.98, "volume_Å3_per_atom": 15.39, "magnetic_order": "antiferromagnetic", "kind_of_order_is_decided_in_this_method": true, "net_moment_μB_per_formula_unit": 0.0, "formation_energy_with_spin_orbit_eV_per_atom": -0.685, "band_gap_with_spin_orbit_eV": 0.0, "states_at_fermi_level_with_spin_orbit_per_eV_per_atom": 0.52, "dimensions_of_bonding": 3, "is_polar": false, "nearest_neighbours_Å": {"Fe–Al": 2.7, "Ir–Al": 2.7, "Zr–Fe": 2.71, "Zr–Ir": 2.71, "Zr–Cu": 2.72}, "neighbours": {"Zr": "2 Fe at 2.71 Å, 4 Ir (2 at 2.71 and 2 at 2.72 Å), 2 Cu at 2.72 Å and 6 Al (1 at 3.11, 4 at 3.13 and 1 at 3.17 Å)", "Fe": "4 Al at 2.70 Å, 4 Zr at 2.71 Å and 6 Ir (4 at 3.13 and 2 at 3.14 Å)", "Ir1": "4 Al at 2.70 Å, 4 Zr at 2.71 Å, 4 Fe at 3.13 Å and 2 Cu at 3.14 Å", "Ir2": "4 Zr at 2.72 Å, 4 Al at 2.73 Å, 4 Cu at 3.13 Å and 2 Fe at 3.14 Å", "Cu": "4 Zr at 2.72 Å, 4 Al at 2.73 Å and 6 Ir (4 at 3.13 and 2 at 3.14 Å)", "Al": "2 Fe at 2.70 Å, 4 Ir (2 at 2.70 and 2 at 2.73 Å), 2 Cu at 2.73 Å and 6 Zr (1 at 3.11, 4 at 3.13 and 1 at 3.17 Å)"}, "lowest_mixture_of_other_formulas": [{"formula": "ZrIrAl", "space_group": "Pnma", "share_of_atoms": 0.75, "formation_energy_eV_per_atom": -1.024, "structure_is_from": "Alexandria"}, {"formula": "Cu", "share_of_atoms": 0.125}, {"formula": "Fe", "share_of_atoms": 0.125}], "energy_above_that_mixture_meV_per_atom": 77}, "notes_on_the_results": {"notes": ["The formation energy is relative to ω-Zr (lower in r²SCAN than its usual form), ferromagnetic bcc Fe, fcc Ir, fcc Cu and fcc Al."]}, "run_times": {"relaxation_and_ground_state": ["The learned potential PET-OMat, first guess at the structure, which DFT may not use (8 atoms): 6 s on 4 vCPUs (AMD EPYC).", "r²SCAN single point, 12 runs: from 6 s (8 atoms, 256 k-points, light settings) to 53 s (8 atoms, 720 k-points, spin-polarised) on 4 vCPUs (AMD EPYC), summing to 5.7 min.", "r²SCAN single point, 6 runs (spin-polarised): from 15 s (16 atoms, 128 k-points, light settings) to 41 s (16 atoms, 400 k-points) on 16 vCPUs (AMD EPYC), summing to 2.4 min.", "r²SCAN relaxation, 9 runs (spin-polarised): from 11 s (8 atoms, 294 k-points, 4 steps) to 37 s (16 atoms, 144 k-points, 6 steps) on 16 vCPUs (AMD EPYC), summing to 3.4 min.", "r²SCAN single point (8 atoms, 256 k-points, spin-polarised, light settings): 57 s on 4 vCPUs (AMD EPYC).", "r²SCAN single point with band energies (16 atoms, 400 k-points, bands at 100 k-points, spin-polarised): 51 s on 16 vCPUs (AMD EPYC).", "r²SCAN single point with density of states (16 atoms, 5×5×5 k-mesh, 10×10×10 k-mesh for the density of states, spin-polarised): 38 s on 16 vCPUs (AMD EPYC).", "r²SCAN+SOC single point with density of states (16 atoms, 5×5×5 k-mesh, 10×10×10 k-mesh for the density of states): 70 s on 16 vCPUs (AMD EPYC).", "Together these used 2.7 vCPU-hours."]}}